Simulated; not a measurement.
{"formula": "ScZr3Nb", "space_group": "P-1", "property": "electric field gradients and quadrupole couplings", "method": {"name": "r²SCAN", "program": "dft", "known_error": "In our tests on 74 crystals, 83 quadrupole couplings of various elements lay typically 10% from the measured ones, and within 25% four times in five, though small ones can be far off."}, "notes": ["The gradients are for atoms at rest. Vzz is the tensor's principal value of largest size. A coupling is the size of eQVzz/h, for the isotope's tabulated quadrupole moment Q (Stone, IAEA, INDC(NDS)-0833, 2021). A site's number counts its element's sites in the structure's order."], "caution": "Some of these results are doubtful; see the notes after them.", "structure": {"cell": {"a": 3.112, "b": 7.765, "c": 10.035, "alpha": 70.39, "beta": 90.1, "gamma": 78.83}, "sites": [["Sc", "2i", 0.0552, 0.3819, 0.1574], ["Zr", "2i", 0.2514, 0.0133, 0.7465], ["Zr", "2i", 0.3417, 0.7916, 0.5456], ["Zr", "2i", 0.3611, 0.7939, 0.0676], ["Nb", "2i", 0.0488, 0.5875, 0.3643]], "relaxed_in": "r²SCAN", "starting_structure": "a calculated one from the Alexandria database"}, "values": {"sites": {"Sc": {"Vzz_1e21_V_per_m2": -1.07, "asymmetry": 0.77, "isotope": "45Sc", "quadrupole_coupling_size_MHz": 5.68, "highest_NQR_line_MHz": 1.14}, "Zr1": {"Vzz_1e21_V_per_m2": -2.19, "asymmetry": 0.3, "isotope": "91Zr", "quadrupole_coupling_size_MHz": 9.33, "highest_NQR_line_MHz": 2.75}, "Zr2": {"Vzz_1e21_V_per_m2": 5.18, "asymmetry": 0.18, "isotope": "91Zr", "quadrupole_coupling_size_MHz": 22.1, "highest_NQR_line_MHz": 6.57}, "Zr3": {"Vzz_1e21_V_per_m2": 3.63, "asymmetry": 0.4, "isotope": "91Zr", "quadrupole_coupling_size_MHz": 15.5, "highest_NQR_line_MHz": 4.5}, "Nb": {"Vzz_1e21_V_per_m2": -5.37, "asymmetry": 0.04, "Vzz_axis": "at 83° to its shortest bond (to Nb)", "isotope": "93Nb", "quadrupole_coupling_size_MHz": 41.6, "highest_NQR_line_MHz": 6.93}}}, "ground_state": {"method": "r²SCAN", "program": "dft", "energy_above_hull_meV_per_atom": 89, "magnetic_order": "none"}, "notes_on_the_results": {"notes": ["By Löwdin's projections, Nb's d orbitals hold 4.45 electrons, and dxy + dx²−y² − (dxz + dyz)/2 − dz² is +0.15, with z along the axis of Vzz. These counts move charge from anions to cations, so they compare only between sites with like neighbours, and to about 0.03 electron. A positive imbalance makes Vzz more positive, but uneven p orbitals, which aren't counted, often outweigh it.", "At Sc, Zr1, Zr2 and Zr3, a coarser mesh of k-points may change the gradient by up to a quarter, or by 0.04 × 10²¹ V/m² where it is small."]}, "run_times": {"this_property": ["r²SCAN single point with electric field gradients, 2 runs (10 atoms): 30 s (960 k-points) and 54 s (2,002 k-points) on 16 vCPUs (AMD EPYC).", "r²SCAN single point (10 atoms, 432 k-points): 28 s on 16 vCPUs (AMD EPYC).", "Together these used 30 vCPU-minutes."]}}